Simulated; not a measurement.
{"formula": "YbFe2P2", "space_group": "I4/mmm", "property": "Bader charges", "method": {"name": "r²SCAN, with Bader's analysis of the density", "program": "our DFT code", "known_error": "In our tests on over 100 crystals, our DFT code's and VASP's mean charges of an element differed by 0.01 e in the median, and by about 0.3 e at most, in perchlorates, where our DFT code's match a calculation with all the electrons."}, "notes": ["A Bader charge is not an oxidation state: in a salt it's usually smaller, and in an alloy it also counts how the atoms share the space.", "Our own script averages the atoms' charges, and gives any maximum of the density on a bond between two like atoms of a non-metal or metalloid to those atoms.", "Electrons between the atoms, as in an electride, count as an atom's unless the density has a maximum there.", "The values leave out spin–orbit coupling.", "The remaining notes are on the crystal's structure and ground state.", "r²SCAN binds trivalent Yb too weakly, by about 0.6 eV for each Yb atom beyond its usual error, and divalent YbCl₂ by 0.4, in our tests against measurement. It also puts Yb's filled 4f levels too high, which narrows the gap of a compound of divalent Yb or closes it.", "In square sheets of Fe in tetrahedra, r²SCAN gives moments that are too large, and often a gap. Real crystals with such sheets are mostly metals, with smaller moments or, as in FeSe and LiFeAs, no magnetic order."], "caution": "The crystal's structure or ground state is in some doubt; see the notes after the results.", "structure": {"cell": {"a": 3.79, "c": 9.518}, "sites": [["Yb", "2a", 0, 0, 0], ["Fe", "4d", 0, 0.5, 0.25], ["P", "4e", 0, 0, 0.366]], "relaxed_in": "r²SCAN", "starting_structure": "a calculated one from the Alexandria database"}, "values": {"mean_charges_e": {"Yb": 1.47, "Fe": 0.13, "P": -0.86}, "mean_basin_volumes_Å3": {"Yb": 14.0, "Fe": 10.9, "P": 16.2}}, "ground_state": {"method": "r²SCAN", "program": "our DFT code", "energy_above_hull_meV_per_atom": 0, "magnetic_order": "antiferromagnetic", "kind_of_order_is_decided_in_this_method": false}, "notes_on_the_results": {"notes": ["The remaining notes are on the crystal's structure and ground state.", "The magnetic order is undecided, since the lowest states are too close to rank with confidence. DFT often gives a metal weak moments that the real one lacks, so this one's may not be real.", "Spin–orbit coupling takes the ground state's density of states at the Fermi level from 0.59 to 0.95 per eV per atom. So large a change may come from a sharp peak, and is then unreliable."]}, "run_times": {"this_property": ["Our DFT code, r²SCAN single point with Bader charges (10 atoms, 784 k-points, spin-polarised): 53 s on 16 vCPUs (Intel Xeon)."]}}